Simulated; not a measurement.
{"title": "The residual resistivity of PtAl (B20) with Pt on sites of Al, 6.2 for each 100 of all its sites, which is 12% of its Al sites", "composition, at.%": {"Al": 43.8, "Pt": 56.2}, "the perfect crystal": "PtAl (B20), P2_13 (198)", "series": ["The residual resistivity of PtAl (B20) with Pt on sites of Al", "The residual resistivity of PtAl (B20) with defects, about 6 for each 100 of all the crystal's sites", "The residual resistivity of aluminides with the other element on sites of Al, about 6 for each 100 of all the crystal's sites"], "method": "The Kubo–Greenwood formula, summed by our own script on the levels and velocities of plane-wave PAW DFT in VASP 6.6.1, in r²SCAN, PBEsol and LDA, all on structures that PBEsol relaxed at 400 eV on 2×2×2 k-points. Each method has one self-consistent run on each cell, on 8 other inequivalent k-points, at 400 eV, with a Gaussian smearing of 0.1 eV and the PBE PAW datasets Al and Pt. The runs have no spin, and no moments were tried. A periodic cell conducts perfectly by itself, so each one's conductivity, as a mean over directions, was summed with an added scattering rate η of 0.1 to 0.5 eV (a Lorentzian's half width), and fitted to 1/(ρ + aη) + cη. The result is the cells' mean ρ, and the extrapolation is our own. The atoms are at rest, so it leaves out phonons, as well as grain boundaries, surfaces, spin–orbit coupling and localisation beyond the cell.", "structures found by": "Three supercells of different shapes each had 96 Al and 96 Pt sites. In each, 12 random Al atoms were replaced by Pt. Each cell was shaken and relaxed on the learned potential PET-MAD, and PBEsol then relaxed its atoms and its cell. The disorder is frozen in, and wasn't annealed. We didn't calculate whether the crystal would hold so much, or would hold it in this form, so a real film may instead have other defects, clusters or a second phase.", "our tests": "We compared about 680 of our results with about 3 defects for each 100 sites, in PBEsol, with the dilute limit by another method and program, which they needn't match exactly. In hosts with ample carriers, about 530 defects with no spin gave a median of 0.99 times that limit, with four fifths between 0.78 and 1.22 times, and all between 0.3 and 2.5. Another 70 weak scatterers, whose limit is under 5 µΩ·cm, gave 0.8 to 2.3 times, and 34 that were run with spin 0.2 to 1.9. In semimetals and other hosts with few carriers, 46 gave 0.1 to 3.3 times. That leaves out the cases that we call unresolved and ten whose guests lay in another place, and no larger amount was compared. The functionals share these errors, so their spread is no bound on them.", "lab check": "This method narrowly passed its lab check on crystals. r²SCAN (or PBEsol, for three with moments) was off by a factor of 1.32 on average, where our limit for passing is 1.35, against the measured residual resistivities of 21 crystals with 2 to 26% of vacancies or solutes. It gave 0.6 to 1.3 times the measured value, but 3.5 times for one nitride whose perfect crystal is unstable. It put in the right order all ten pairs that differ only in amount, and whose measured values differ by over 20%. None had interstitials or exchanged atoms, and none was of NiAl, TiN, Ru, Mo, Rh or Ir.", "doubts": ["The perfect crystal should give zero, but gives 13 µΩ·cm in r²SCAN, 15 µΩ·cm in PBEsol and 14 µΩ·cm in LDA, as the fit can take low transitions between a crystal's own bands for scattering. This value may be too high by about as much.", "Spin–orbit coupling, which these values lack, raised the resistivity of a lone defect of their sort by 39% in our other runs.", "Some of these results are doubtful; see the notes after them."], "results": {"r²SCAN": {"the residual resistivity, in µΩ·cm": 100, "the same from each cell alone, µΩ·cm": [100, 105, 95.4], "the same from η of 0.2 to 0.6 eV, µΩ·cm": 104, "the same for the perfect crystal, which should give zero, µΩ·cm": 12.7, "states at the Fermi level, per eV and atom": 0.33}, "PBEsol": {"the residual resistivity, in µΩ·cm": 101, "the same from each cell alone, µΩ·cm": [101, 105, 95.5], "the same from η of 0.2 to 0.6 eV, µΩ·cm": 105, "the same for the perfect crystal, which should give zero, µΩ·cm": 14.5, "states at the Fermi level, per eV and atom": 0.35, "the perfect crystal's states there": 0.12}, "LDA": {"the residual resistivity, in µΩ·cm": 99.7, "the same from each cell alone, µΩ·cm": [100, 104, 94.9], "the same from η of 0.2 to 0.6 eV, µΩ·cm": 104, "the same for the perfect crystal, which should give zero, µΩ·cm": 14.5, "states at the Fermi level, per eV and atom": 0.35, "the perfect crystal's states there": 0.12}}, "the methods' range, as % of their mean": 1, "the resistivity over the number of defects for each 100 of all the sites, µΩ·cm": {"r²SCAN": 16, "PBEsol": 16, "LDA": 16}, "each element's rough share of the states at the Fermi level within the atoms' spheres, in r²SCAN, %": {"Al": 9, "Pt": 91}, "the relaxed cells, in PBEsol": {"density, g/cm³": 13.8, "the perfect crystal's density, g/cm³": 12.8, "swelling over the perfect crystal with as many sites, % by volume (unsure by 0.5 points or more)": 1.4, "the largest principal strain of any cell against the perfect crystal, at equal volumes, % (unsure by up to 2 points)": 1.0, "rms move of the atoms from their sites, Å": 0.14, "shortest and typical distance from an atom of the first element to the nearest of the second, Å": {"Al–Al": [2.85, 2.97], "Al–Pt": [2.46, 2.54], "Pt–Pt": [2.63, 2.75]}}, "the first cell": {"vectors, Å": [[0.001, -9.807, -9.788], [0.109, -9.789, 9.77], [-14.64, 0.083, -0.082]], "atoms, Å": [["Al", -5.78, -10.64, 4.1], ["Al", -6.43, -13.89, 1.52], ["Al", -8.06, -11.45, 0.66], ["Al", -8.86, -12.91, 3.22], ["Al", -5.68, -5.57, -0.8], ["Al", -7.99, -6.56, -4.23], ["Al", -8.89, -8.07, -1.85], ["Al", -6.52, -9.03, 1.55], ["Al", -8.14, -6.58, 0.57], ["Al", -9.05, -8.06, 3.15], ["Al", -5.46, -15.3, -0.86], ["Al", -6.54, -9.0, 6.48], ["Al", -8.89, -17.8, -1.81], ["Al", -5.49, -10.4, 9.0], ["Al", -6.65, -3.87, -3.31], ["Al", -8.97, -3.05, -1.87], ["Al", -5.54, -10.3, -5.68], ["Al", -6.6, -4.07, 1.76], ["Al", -8.08, -1.67, 0.79], ["Al", -5.58, -10.53, -0.93], ["Al", -6.4, -13.91, -3.34], ["Al", -7.89, -11.17, -4.18], ["Al", -9.02, -12.92, -1.75], ["Al", -5.46, -5.71, -5.76], ["Al", -6.45, -8.95, -8.22], ["Al", -7.98, -16.27, 0.64], ["Al", -9.0, -8.01, -6.74], ["Al", -0.74, -10.56, 4.14], ["Al", -1.34, -13.87, 1.77], ["Al", -3.19, -11.52, 0.63], ["Al", -4.03, -12.94, 3.14], ["Al", -0.74, -5.67, -0.73], ["Al", -1.52, -9.01, -3.17], ["Al", -4.17, -8.03, -1.89], ["Al", -0.74, -5.7, 4.18], ["Al", -1.74, -8.98, 1.67], ["Al", -3.22, -6.58, 0.76], ["Al", -4.18, -8.03, 3.11], ["Al", -0.66, -15.57, -0.74], ["Al", -1.76, -9.03, 6.65], ["Al", -3.25, -6.65, 5.71], ["Al", -0.74, -0.83, -0.71], ["Al", -1.73, -4.23, -3.21], ["Al", -3.12, -11.41, 5.65], ["Al", -4.12, -3.25, -1.65], ["Al", -0.66, -10.64, -5.6], ["Al", -1.65, -4.15, 1.72], ["Al", -3.15, -1.78, 0.86], ["Al", -4.11, -3.3, 3.26], ["Al", -0.61, -10.59, -0.67], ["Al", -1.66, -13.95, -3.09], ["Al", -3.08, -11.61, -3.95], ["Al", -0.73, -5.66, -5.61], ["Al", -1.66, -9.1, -7.96], ["Al", -3.11, -16.51, 0.83], ["Al", -10.42, -10.5, 4.12], ["Al", -11.45, -13.79, 1.69], ["Al", -10.53, -5.62, -0.87], ["Al", -11.37, -8.95, -3.29], ["Al", -12.9, -6.55, -4.2], ["Al", -13.83, -8.04, -1.73], ["Al", -10.39, -5.46, 4.19], ["Al", -11.49, -9.04, 1.57], ["Al", -12.94, -6.48, 0.69], ["Al", -13.88, -7.98, 3.19], ["Al", -10.48, -15.37, -0.91], ["Al", -11.45, -8.97, 6.47], ["Al", -12.9, -6.45, 5.59], ["Al", -13.82, -8.08, 8.04], ["Al", -10.44, -10.47, 8.91], ["Al", -11.43, -4.07, -3.26], ["Al", -12.95, -11.46, 5.52], ["Al", -13.9, -3.16, -1.77], ["Al", -10.41, -10.58, -5.82], ["Al", -11.33, -4.08, 1.59], ["Al", -12.95, -1.63, 0.66], ["Al", -13.84, -3.17, 3.14], ["Al", -10.55, -10.54, -0.78], ["Al", -12.8, -11.53, -4.19], ["Al", -13.66, -12.97, -1.75], ["Al", -10.39, -15.42, 4.0], ["Al", -11.42, -8.98, -8.2], ["Al", -12.84, -16.41, 0.68], ["Al", -13.81, -8.12, -6.65], ["Pt", -8.96, -13.9, 0.71], ["Pt", -8.09, -10.42, 2.96], ["Pt", -6.4, -13.11, 3.96], ["Pt", -5.58, -11.46, 1.58], ["Pt", -6.48, -8.88, -3.35], ["Pt", -9.06, -8.93, -4.34], ["Pt", -8.04, -5.57, -1.8], ["Pt", -6.54, -8.04, -0.76], ["Pt", -5.68, -6.26, -3.25], ["Pt", -5.7, -5.65, 4.07], ["Pt", -9.06, -8.97, 0.65], ["Pt", -8.17, -5.73, 2.9], ["Pt", -6.6, -8.2, 3.95], ["Pt", -5.7, -6.57, 1.52], ["Pt", -8.03, -6.34, 5.45], ["Pt", -9.0, -8.91, 5.59], ["Pt", -8.04, -15.31, -1.74], ["Pt", -6.56, -17.78, -0.84], ["Pt", -5.61, -16.35, -3.16], ["Pt", -7.94, -11.42, 5.57], ["Pt", -9.06, -4.23, -4.22], ["Pt", -7.96, -10.45, 8.16], ["Pt", -6.56, -3.11, -0.76], ["Pt", -5.41, -11.41, 6.69], ["Pt", -8.89, -3.13, 2.99], ["Pt", -9.01, -4.15, 0.48], ["Pt", -7.97, -10.37, -6.69], ["Pt", -6.45, -12.74, -5.65], ["Pt", -5.59, -11.44, -8.09], ["Pt", -8.76, -13.56, -4.16], ["Pt", -8.1, -10.49, -1.68], ["Pt", -6.62, -12.93, -0.85], ["Pt", -5.53, -11.44, -3.27], ["Pt", -8.88, -18.77, 0.63], ["Pt", -7.98, -15.35, 3.06], ["Pt", -6.62, -7.94, -5.9], ["Pt", -5.56, -16.28, 1.53], ["Pt", -3.87, -14.01, 0.84], ["Pt", -3.21, -10.5, 3.16], ["Pt", -1.7, -12.96, 4.23], ["Pt", -0.92, -11.35, 1.72], ["Pt", -3.17, -6.6, -4.18], ["Pt", -3.85, -9.21, -4.13], ["Pt", -3.23, -5.63, -1.6], ["Pt", -1.67, -8.05, -0.77], ["Pt", -0.61, -6.6, -3.15], ["Pt", -4.11, -9.0, 0.65], ["Pt", -3.09, -5.68, 3.18], ["Pt", -1.71, -8.11, 4.17], ["Pt", -0.76, -6.6, 1.73], ["Pt", -4.0, -8.27, 7.96], ["Pt", -4.19, -9.11, 5.39], ["Pt", -3.01, -15.56, -1.62], ["Pt", -1.51, -17.98, -0.63], ["Pt", -0.74, -6.67, 6.6], ["Pt", -4.07, -13.82, 5.65], ["Pt", -2.99, -10.74, 8.21], ["Pt", -1.66, -3.27, -0.72], ["Pt", -0.71, -11.5, 6.58], ["Pt", -4.15, -4.14, 0.8], ["Pt", -3.11, -10.72, -6.51], ["Pt", -1.61, -13.01, -5.59], ["Pt", -0.7, -1.75, 1.74], ["Pt", -3.98, -12.97, -1.62], ["Pt", -3.98, -14.0, -4.16], ["Pt", -3.01, -10.39, -1.67], ["Pt", -1.43, -13.07, -0.66], ["Pt", -0.63, -11.53, -3.1], ["Pt", -3.95, -8.01, -6.57], ["Pt", -4.01, -9.19, -9.01], ["Pt", -2.93, -15.27, 3.1], ["Pt", -1.45, -8.22, -5.58], ["Pt", -0.6, -16.45, 1.75], ["Pt", -13.03, -11.41, 0.73], ["Pt", -13.77, -12.88, 3.04], ["Pt", -13.75, -14.07, 0.55], ["Pt", -12.9, -10.32, 3.26], ["Pt", -11.26, -12.97, 4.12], ["Pt", -10.41, -11.45, 1.69], ["Pt", -13.78, -9.05, -4.19], ["Pt", -12.94, -5.57, -1.77], ["Pt", -11.42, -8.04, -0.84], ["Pt", -10.47, -6.54, -3.27], ["Pt", -13.93, -8.81, 0.73], ["Pt", -12.9, -5.58, 3.15], ["Pt", -11.42, -8.0, 4.07], ["Pt", -10.55, -6.57, 1.6], ["Pt", -13.91, -8.94, 5.6], ["Pt", -12.91, -15.51, -1.77], ["Pt", -11.36, -17.87, -0.84], ["Pt", -10.49, -6.63, 6.53], ["Pt", -13.87, -4.11, -4.16], ["Pt", -12.9, -10.5, 7.99], ["Pt", -11.46, -3.14, -0.85], ["Pt", -10.55, -11.38, 6.52], ["Pt", -13.86, -4.09, 0.7], ["Pt", -12.89, -10.52, -6.66], ["Pt", -11.44, -12.91, -5.86], ["Pt", -10.57, -1.57, 1.51], ["Pt", -11.33, -13.84, -3.32], ["Pt", -13.96, -13.9, -4.21], ["Pt", -12.87, -10.44, -1.84], ["Pt", -11.33, -12.97, -0.74], ["Pt", -10.36, -11.3, -3.32], ["Pt", -13.9, -9.04, -9.07], ["Pt", -12.81, -15.5, 3.14], ["Pt", -11.4, -8.05, -5.75], ["Pt", -10.41, -16.31, 1.56]]}, "notes_on_the_results": {"doubts": ["The perfect crystal has few or slow carriers, which so few k-points sample poorly, so with few or weak defects the value may be off severalfold."]}, "run_times": ["relaxations with the learned potential PET-MAD, and not DFT, 4 runs (192 atoms): 34 to 54 s each on 4 vCPUs (AMD EPYC, Intel Xeon).", "PBEsol relaxation, in VASP, 4 runs (192 atoms): 502 to 3,135 s each on 32 vCPUs (AMD EPYC, Intel Xeon).", "r²SCAN single point with optical matrix elements, in VASP, 6 runs (192 atoms): 1,382 to 2,968 s each on 32 vCPUs (AMD EPYC, Intel Xeon).", "PBEsol single point with optical matrix elements, in VASP, 6 runs (192 atoms): 783 to 2,343 s each on 32 vCPUs (AMD EPYC, Intel Xeon).", "LDA single point with optical matrix elements, in VASP, 6 runs (192 atoms): 755 to 2,041 s each on 32 vCPUs (AMD EPYC, Intel Xeon)."]}